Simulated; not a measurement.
{"formula": "TiCo2Al3", "space_group": "P4/mmm", "property": "relaxed structure and formation energy", "method": {"name": "r²SCAN", "program": "dft", "known_error": "On magnetic metals in our tests, it missed measured formation enthalpies by 0.08 eV per atom and volumes by 2% on average. Its competing phases and elements may have used any of our builds. Put on one zero, their energies agreed within 0.13 meV per atom in nine of ten, but about one magnetic run in fifty ended in another state."}, "notes": ["A learned potential took the relaxation's first steps, and DFT finished it. No distortion of lower symmetry was looked for, except any that an order of spins or orbitals brings, so the crystal may be unstable against one.", "The hull is built from a list of measured and predicted phases of these elements, in the same method. Most of those were relaxed by a learned potential and then loosely by DFT, which in a few left the potential's cell as it was.", "In our tests the cohesive energies of 22 transition metals missed by 0.4 eV per atom on average, and a compound carries its elements' errors in proportion.", "The states at the Fermi level are averaged over about 0.1 eV.", "A label such as Al1 counts that element's sites, in the structure's order.", "The formation energy is relative to ω-Ti (lower in r²SCAN than its usual form), ferromagnetic fcc Co (lower in r²SCAN than its usual form) and fcc Al.", "Our list of phases has no other structure of this formula, so none was compared.", "r²SCAN puts the magnetic metals Cr, Fe and Co too low in energy beside many of their compounds, so one that has been made can seem unstable, most of all where that element is among its competing phases. In our tests, the formation energies of CoSb, Co₂P, Zr₂Co, HfCo₂, FeGe, FeSi and Cr₃Si lay about 0.1 to 0.2 eV per atom above measured ones, but those of Pt's alloys with Cr or Fe (CrPt₃, FePt, FePt₃ and Fe₃Pt) lay about as far below.", "r²SCAN can give a metal moments that are too large, or that the real one lacks, and can choose the wrong order."], "caution": "Some of these results are doubtful; see the notes after them.", "structure": {"cell": {"a": 2.837, "c": 9.638}, "sites": [["Ti", "1a", 0, 0, 0], ["Co", "2g", 0, 0, 0.352], ["Al", "1d", 0.5, 0.5, 0.5], ["Al", "2h", 0.5, 0.5, 0.2065]], "relaxed_in": "r²SCAN", "before_relaxation": {"source": "a calculated one from the Alexandria database", "space_group": "P4/mmm", "cell": {"a": 2.835, "c": 9.778}, "sites": [["Ti", "1a", 0, 0, 0], ["Co", "2g", 0, 0, 0.3522], ["Al", "1d", 0.5, 0.5, 0.5], ["Al", "2h", 0.5, 0.5, 0.2049]]}}, "values": {"formation_energy_eV_per_atom": -0.49, "energy_above_hull_meV_per_atom": 40, "cohesive_energy_eV_per_atom": 4.64, "band_gap_eV": 0.0, "states_at_fermi_level_per_eV_per_atom": 0.45, "unenhanced_sommerfeld_coefficient_mJ_per_K2_per_mol_of_atoms": 1.07, "density_g_per_cm3": 5.28, "volume_Å3_per_atom": 12.93, "magnetic_order": "antiferromagnetic", "kind_of_order_is_decided_in_this_method": true, "net_moment_μB_per_formula_unit": 0.0, "dimensions_of_bonding": 3, "is_polar": false, "nearest_neighbours_Å": {"Co–Al": 2.45, "Ti–Al": 2.83}, "neighbours": {"Ti": "8 Al at 2.83 Å and 4 Ti at 2.84 Å [cuboctahedron]", "Co": "8 Al (4 at 2.45 and 4 at 2.46 Å) and 5 Co (4 at 2.84 and 1 at 2.85 Å)", "Al1": "8 Co at 2.46 Å and 6 Al (2 at 2.83 and 4 at 2.84 Å)", "Al2": "4 Co at 2.45 Å, 4 Ti at 2.83 Å and 5 Al (1 at 2.83 and 4 at 2.84 Å)"}, "shortest_distances_of_other_pairs_Å": {"Ti–Co": 3.39}, "lowest_mixture_of_other_formulas": [{"formula": "CoAl", "space_group": "Pm-3m", "share_of_atoms": 0.444, "formation_energy_eV_per_atom": -0.537, "structure_is_from": "the Materials Project"}, {"formula": "TiAl2", "space_group": "I4_1/amd", "share_of_atoms": 0.333, "formation_energy_eV_per_atom": -0.471, "structure_is_from": "the Materials Project"}, {"formula": "Co2TiAl", "space_group": "Fm-3m", "share_of_atoms": 0.222, "formation_energy_eV_per_atom": -0.604, "structure_is_from": "the Materials Project"}], "energy_above_that_mixture_meV_per_atom": 40}, "notes_on_the_results": {"notes": ["The relaxed crystal is itself among the listed phases, one from Alexandria.", "In its magnetic order, a distortion strains the crystal by up to 0.8%, which is averaged out in the structure that is given."]}, "run_times": {"relaxation_and_ground_state": ["The learned potential PET-OMat, first guess at the structure, which DFT may not use (6 atoms): 8 s on 4 vCPUs (AMD EPYC).", "r²SCAN single point, 16 runs: from 6 s (6 atoms, 400 k-points, light settings) to 26 s (6 atoms, 1,600 k-points, spin-polarised) on 4 vCPUs (AMD EPYC), summing to 3.8 min.", "r²SCAN single point, 2 runs (12 atoms, spin-polarised): 16 s (576 k-points) and 25 s (800 k-points) on 16 vCPUs (AMD EPYC).", "r²SCAN relaxation, 5 runs (spin-polarised): from 12 s (6 atoms, 484 k-points, 6 steps) to 19 s (12 atoms, 576 k-points, 4 steps) on 16 vCPUs (AMD EPYC), summing to 77 s.", "r²SCAN single point (12 atoms, 200 k-points, spin-polarised, light settings): 67 s on 4 vCPUs (AMD EPYC).", "r²SCAN single point with band energies (12 atoms, 800 k-points, bands at 248 k-points, spin-polarised): 23 s on 16 vCPUs (AMD EPYC).", "Together these used 58 vCPU-minutes."]}}